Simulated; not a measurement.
{"formula": "IrPd2Al4", "space_group": "Cmmm", "property": "optical response and colour of a metal", "method": {"name": "r²SCAN", "program": "dft", "known_error": "In our tests on 21 metals, its reflectance near 633 nm missed the measured one by 4 percentage points in the median, but by 19 to 28 in copper, TiN and AuAl₂, and in an earlier test by 38 in VN."}, "notes": ["The spectrum is that of independent particles, without local fields or spin–orbit coupling. The free electrons' damping isn't calculated, but taken as 0.1 eV. The transitions between bands are smeared by 0.1 eV, and their lifetimes, which would smooth peaks and dips, are left out.", "A reflectance is a flat surface's at normal incidence, and the colour is that of its mirror reflection in daylight. They and ε are means over polarisations. The film is free-standing and has that mean ε, and the sunlight is AM1.5G. The sphere is far smaller than the wavelength, and a value for a range is a mean over photon energy.", "The lowest plasmon is taken as the first energy at which ε₁ rises through zero with an ε₂ under 2, or under 5 if that zero is sharp. The strongest peak of energy loss can lie far higher. Over 8 eV ε₁ often grazes zero, so the plasmon can be many eV wide, and another zero could have counted. Its energy hasn't been tested against measurement."], "structure": {"cell": {"a": 5.996, "b": 8.424, "c": 4.219}, "sites": [["Ir", "2a", 0, 0, 0], ["Pd", "4j", 0, 0.2427, 0.5], ["Al", "4e", 0.25, 0.25, 0], ["Al", "4h", 0.2669, 0, 0.5]], "relaxed_in": "r²SCAN", "starting_structure": "a calculated one from the Alexandria database"}, "values": {"unscreened_plasma_energy_of_free_electrons_eV": 5.23, "least_unscreened_plasma_energy_over_polarisations_eV": 4.7, "polarisation_of_plasmon_and_onset": "along a", "lowest_plasmon_eV": 18.68, "interband_onset_eV": null, "reflectance_percent": {"450 nm": 41, "550 nm": 54, "633 nm": 53, "650 nm": 53}, "permittivity_at_633_nm": {"ε1": -1.8, "ε2": 14}, "interband_ε2": {"0.5 eV": 56, "0.75 eV": 35, "1 eV": 23, "1.25 eV": 19, "1.5 eV": 15, "2 eV": 14, "3 eV": 7.3, "5 eV": 7.3}, "plasmonic_quality_−ε1/ε2_at_633_nm": 0.13, "colour_CIELAB": {"L*": 78, "a*": -5, "b*": 11, "C*": 12}, "sunlight_absorbed_by_an_opaque_piece_percent": 41, "daylight_through_a_10_nm_film_percent": 34, "width_of_hyperbolic_range_eV": 0.0, "absorption_of_a_small_sphere_in_water_um2_per_um3": {"400 to 700 nm": 25, "700 to 1350 nm": 7.0}, "mean_interband_ε2_from_800_to_2500_nm": 27}, "ground_state": {"method": "r²SCAN", "program": "dft", "energy_above_hull_meV_per_atom": 63, "magnetic_order": "none"}, "notes_on_the_results": {"notes": ["The free electrons' plasma energy is 5.23 eV (5.6 along a, 4.7 along b and 5.4 along c). The plasmon is given for light polarised along a, where the crystal conducts best. That polarisation's ε₁ first rises through zero at 2.95 eV, but with an ε₂ of 5.0 that is too damped to count as a plasmon. The lowest zero that is sharp, or has little loss, is the plasmon at 18.68 eV.", "Up to 8 eV, the mean ε₂ of the transitions between bands has a local peak of 11 at 4.2 eV. For light polarised along a, the ε₂ of the transitions between bands is already over 1 at 0.3 eV, the lowest energy that is looked at, so no onset is given. A clear window, in which it stays under 1 just above the plasmon, is looked for only where the plasmon lies under 5 eV.", "At 633 nm, by axis, ε is −7.8 + 11i along a, 5.6 + 13i along b and −3.2 + 17i along c. Depending on the polarisation, it reflects 62% along a, 42% along b and 55% along c, a contrast of 20 points.", "Between 0.5 and 5 eV, a small sphere of it in water absorbs with its most prominent peak at 2.76 eV, where its cross-section for each volume is 36 μm² per μm³ and ε is −1.8 + 5.4i for the polarisation that absorbs most. By 5 eV that cross-section has risen further, to 56. The sphere's plasmon needs ε₁ near −3.5 and a small ε₂.", "From 5.87 eV to 8 eV, the highest that is looked at, ε₁ is negative for one polarisation and positive for another, and that is the widest of several such stretches. But to count as hyperbolic it has to be larger in size than ε₂ in both, and no such range is 0.05 eV wide. Within that stretch it comes nearest at 6.40 eV, where ε is −0.97 + 6.2i along a, 0.76 + 6.6i along b and 1.2 + 7.8i along c."]}, "run_times": {"this_property": ["r²SCAN single point with independent-particle optics (7 atoms, 576 k-points, 288-point k-mesh for the optics, 82 bands, k·p interpolation between the k-points): 63 s on 4 vCPUs (AMD EPYC)."]}}